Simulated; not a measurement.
{"property": "capture of carriers at a defect's level", "host": "wurtzite GaN", "formula": "GaN", "space_group": "P6_3mc", "defect": "Li on a site of Ga next to P on a site of N", "symbol": "Li_Ga–P_N", "level": "(0/-1)", "series": ["Capture at the levels of Li_Ga–P_N in wurtzite GaN", "Capture at the (0/-1) level of Li_Ga in wurtzite GaN, alone and with a neighbouring defect", "Capture at the (0/-1) level of P_N in wurtzite GaN, alone and with a neighbouring defect"], "method": "Every value is calculated by DFT, and not measured, in our plane-wave PAW DFT code. Each is under its method's name: the screened hybrid HSE06; DD-r²SCAN, which is r²SCAN with a share of 1/ε∞ = 0.184 of unscreened exact exchange; the middle-range hybrid HISS; or plain r²SCAN, whose gap is too narrow. The cell has 156 sites, on r²SCAN's lattice, with one mean-value k-point and smooth cutoffs centred on 480 eV (HSE06 and HISS) and 510 eV (DD-r²SCAN and r²SCAN). Each charge's start came from a search of many sites, shapes and spins in r²SCAN and HSE06, on an earlier build. HSE06 relaxed those starts. To find two states that a downhill path joins, one charge's structure is then given the other charge and relaxed. Each method relaxed both states at those spins, and followed each along the line through the minima, with closed shells kept unpolarised. Lower electronic states were searched for at both minima's structures, and not at the other points. The points take a looser SCF tolerance than the default, which moved a test's energy by under 0.2 meV. Where the carrier leaves its orbital on the defect, the difference of the two curves is extended as a straight line. Levels have Kumagai and Oba's correction (Phys. Rev. B 89, 195205), and count from that method's own band edges. The ions beyond the cell are added, as a second vibration that a point charge displaces, to the relaxation energies, Huang–Rhys factors, light, barriers and cross-sections. Cross-sections follow Alkauskas, Yan and Van de Walle (Phys. Rev. B 90, 075202), on each method's anharmonic curves. All take HSE06's electron–phonon coupling with the bands within 26 meV of the edge, uncorrected for the cell's charge, and a point charge's Sommerfeld factor at HSE06's harmonic mean mass. That analysis is by our own code. There is no spin–orbit coupling, dispersion term, vibrational entropy or narrowing of the gap by vibrations.", "lab_check": {"result": "This kind missed most of the marks that were set before it was compared with measurements. Only its levels passed. The figures are HSE06's, mostly for Si, Ge and GaN, and no gate oxide or silicon nitride was checked.", "levels": "Passed in HSE06 and DD-r²SCAN, and missed in the other two. 55 of 57 were found, and missed by 0.13 eV on average (10% of the gap), and by up to 0.67. DD-r²SCAN's missed by 0.13, HISS's by 0.18 and r²SCAN's by 0.28. Differences within a host missed by 0.14 eV, which is 90% of their mean size, though those over 0.2 eV had the right sign in 93% of pairs. The only three in oxides (Ga₂O₃ and ZnO) were all about 0.4 eV too shallow (34 to 71% of their depth). HSE06's gaps of GaN and AlN are 8% too narrow, and the other hybrids' 5 to 16% too wide. Oxides' gaps may be further off.", "relaxation_energies": "Missed. 20 were too large by 0.17 eV on average (53% of the measured mean), as an offset and not a factor, and the other hybrids' were larger still. In GaN about 0.07 eV of that comes from how the measured ones are defined. Changes within a host were good to 28%, and those over 0.1 eV had the right sign in 96% of pairs. Ten phonon energies were 37% too low, largely as they leave out the ions beyond the cell.", "light": "Missed. All 16 energies were too low, by 0.45 eV on average (17%; DD-r²SCAN's missed by 12% and HISS's by 11%) and by up to 1.3 in ZnO, though changes over 0.2 eV within a host all had the right sign. Ten widths in GaN were within 11% on average, but their order was unreliable.", "cross_sections": "Missed badly. 30 of 44 got a value. The 16 that release under three times their relaxation energy were off by a median factor of 10, and by up to 10⁵. The other 14 were off by a median factor of about 6,000, and by up to 10¹⁰ or more, nearly all too low, as were all 7 at attractive centres.", "barriers": "Missed. The cross-sections' own had a value for only 11, which missed by 0.02 eV on average, or as much as their size. Of the 16 classical barriers on the curves, 8 were under 0.1 eV, and the rest were 0.12 to 2.3 eV. So a high barrier or a small cross-section here doesn't show that the real capture is slow."}, "known_error": "A random sample, of 69 levels of 25 defects, was repeated in HSE06 in a cell about twice as large, at one k-point. In gaps over 2 eV the levels moved by 0.3% of the gap on average, the relaxation energies by 1.5% of their mean and the barriers by 5% of theirs. In narrower gaps those were 1.3%, 7% and 27%, the last mostly in a few cases. Cross-sections typically moved under twofold, but at worst by over 10⁵ (in Ge). By the later, fuller set of those repeats, about one in nine distances between the minima, and one in seven Huang–Rhys factors, moved by 10% or more. Searching 26 crossings in all coordinates changed their barriers by about 20% of their mean, and lowered 5 by over 0.1 eV. In a small cell, VASP's HSE06 repeated 172 sums of the two relaxation energies to 0.3% of their mean in the wider gaps, and to 0.5% in the narrower. In one more it ended in another electronic state, and was 55% higher. A barrier that rests on an extended curve is rough. Searching 61 defects again, with three times the random moves, found a lower state at 7 of their 183 stable charges (4%).", "definitions": "Q is the mass-weighted distance along the straight line from the higher charge's minimum (x = 0) to the lower's (x = 1). A charge's relaxation energy is its energy at the other's structure above its own minimum. Its phonon energy is from the cell's curvature along Q about that minimum, and its Huang–Rhys factor counts the phonons in its relaxation. A barrier on the curves is the least classical energy at which the two states meet, with the carrier at its band's edge. Tunnelling or a crossing off the line can make a real activation energy far lower, and a repulsive centre's field adds to it. Marcus's is (released − λ)²/4λ, for the mean relaxation energy λ, where the two are within twofold. A capture is inverted if it releases more than the final charge's relaxation energy. Light's energies are vertical ones, between the level and that band's edge. They're given where they lie in the gap and both charges keep the carrier on the defect, and don't show that it glows. A width is at half height, for a Gaussian. It takes one vibration along the line for all those in the cell, and so is narrower than they would give wherever soft and stiff ones both take part. A cross-section is for direct capture by many phonons alone, into one final structure, and is the coefficient over √(3kT/m), with the density-of-states mass. It leaves out capture through excited or hydrogen-like states, other vibrations, Auger capture and light, so a real one can be far larger. The carrier is taken to be in its band, though many oxides trap holes by themselves. A host's atom between the sites, with an empty site beside it, has sometimes just swung aside by about 1 Å, with its bonds whole. A small v is a vacancy.", "notes_with_values_in_HSE06_unless_they_name_another_method": ["Some of these results are doubtful; see the notes after them."], "band_gap_eV": {"HSE06": 3.21, "DD-r²SCAN": 3.69, "HISS": 4.06, "r²SCAN": 2.36}, "level_above_valence_band_eV": {"HSE06": 1.23, "DD-r²SCAN": 1.25, "HISS": 1.44, "r²SCAN": 0.53}, "distance_between_the_minima_u½Å": {"HSE06": 5.31, "DD-r²SCAN": 5.49, "HISS": 5.87, "r²SCAN": 5.02}, "longest_move_of_an_atom_Å": {"HSE06": 0.7, "DD-r²SCAN": 0.72, "HISS": 0.79, "r²SCAN": 0.65}, "part_of_each_relaxation_energy_from_ions_beyond_the_cell_eV": 0.14, "states": [{"charge": 0, "net_spin_μB": 0, "structure_in_HSE06": "One P lies 0.70 Å from a 4-fold site of N, with 1 N at 1.88 Å, 1 Li at 2.25 Å and 3 Ga at 2.26 to 2.55 Å. One Li lies 0.82 Å from a 4-fold site of Ga, with 3 N at 1.88 to 1.95 Å, 1 P at 2.25 Å and 2 Ga at 2.59 to 2.65 Å. Those two atoms are 2.25 Å apart. Of the host's other atoms, these have drawn apart: N–Ga from 1.95 to 2.61 Å.", "relaxation_energy_eV": {"HSE06": 0.73, "DD-r²SCAN": 0.65, "HISS": 0.99, "r²SCAN": 0.26}, "phonon_energy_meV": {"HSE06": 47, "DD-r²SCAN": 47, "HISS": 54, "r²SCAN": 37}, "Huang_Rhys_factor": {"HSE06": 14.0, "DD-r²SCAN": 12.0, "HISS": 17.0, "r²SCAN": 4.7}}, {"charge": -1, "net_spin_μB": 1, "structure_in_HSE06": "One P lies on a 4-fold site of N, with 3 Ga at 2.24 Å and 1 Li at 2.33 Å. One Li lies 0.59 Å from a 4-fold site of Ga, with 3 N at 1.94 Å and 1 P at 2.33 Å. Those two atoms are 2.33 Å apart.", "relaxation_energy_eV": {"HSE06": 2.18, "DD-r²SCAN": 2.41, "HISS": 2.69, "r²SCAN": 2.08}, "phonon_energy_meV": {"HSE06": 38, "DD-r²SCAN": 40, "HISS": 44, "r²SCAN": 36}, "Huang_Rhys_factor": {"HSE06": 55.0, "DD-r²SCAN": 58.0, "HISS": 59.0, "r²SCAN": 55.0}}], "electron_capture": {"reaction": "Li_Ga–P_N(0) + e⁻ → Li_Ga–P_N(-1)", "centre": "neutral", "energy_released_eV": {"HSE06": 1.99, "DD-r²SCAN": 2.44, "HISS": 2.62, "r²SCAN": 1.84}, "barrier_on_the_curves_eV": {"HSE06": 0.01, "DD-r²SCAN": 0.0, "HISS": 0.0, "r²SCAN": 0.01}, "absorbed_light_that_frees_the_carrier_eV": {"HSE06": 2.71, "DD-r²SCAN": 3.1, "HISS": 3.61, "r²SCAN": 2.1}, "direct_multiphonon_cross_section_at_300_K_cm²": {"HSE06": 1.2e-15, "DD-r²SCAN": 1.8e-15, "HISS": 2.2e-15, "r²SCAN": 7.4e-16}, "its_range_among_the_hybrids_in_decades": 0.3, "in_HSE06": {"coupling_eV_per_u½Å": 0.007, "coupling_taken_at": "Li_Ga–P_N(-1)", "Sommerfeld_factor_at_300_K": 1.0, "coefficient_at_300_K_cm³_per_s": 3e-08, "cross_section_cm²": {"150 K": 1.7e-15, "450 K": 8.8e-16}, "its_activation_energy_near_300_K_eV": -0.02}}, "hole_capture": {"reaction": "Li_Ga–P_N(-1) + h⁺ → Li_Ga–P_N(0)", "centre": "attractive", "energy_released_eV": {"HSE06": 1.23, "DD-r²SCAN": 1.25, "HISS": 1.44, "r²SCAN": 0.53}, "barrier_on_the_curves_eV": {"HSE06": "not found, as the level stops moving", "DD-r²SCAN": "not found, as the level stops moving", "HISS": "not found, as the level stops moving"}, "emitted_light_eV": {"HSE06": 0.5, "DD-r²SCAN": 0.59, "HISS": 0.45, "r²SCAN": 0.27}, "absorbed_light_that_frees_the_carrier_eV": {"DD-r²SCAN": 3.66}, "doubts_on_the_cross_section": "An attractive centre often captures much faster through its hydrogen-like states. A value over 3.2e-14 cm² passes what s-wave scattering allows at 300 K, so it only shows that the capture is very fast.", "direct_multiphonon_cross_section_at_300_K_cm²": {"r²SCAN": 7.8e-14}, "in_HSE06": {"coupling_eV_per_u½Å": 0.021, "coupling_taken_at": "Li_Ga–P_N(0)", "Sommerfeld_factor_at_300_K": 12.0}}, "agreement_between_methods": {"the_level_lies": {"in the gap's lower half": "HSE06, DD-r²SCAN, HISS and r²SCAN"}, "the_electron's_capture_is": {"not inverted": "HSE06, HISS and r²SCAN", "inverted": "DD-r²SCAN"}, "the_hole's_capture_is": {"inverted": "HSE06, DD-r²SCAN, HISS and r²SCAN"}, "range_of_λ_among_the_hybrids_as_percent_of_its_mean": 24}, "atoms_in_HSE06": {"orbital_that_takes_the_carrier": "By Löwdin's projections at x = 0.5 and one k-point, which can make like atoms differ, it has 40% on P1 (mostly p) and 22% on N2 (mostly p), and 4% on the half of the atoms that is furthest from the defect.", "bonds_and_near_distances_that_change_most_Å_from_0_to_-1": ["N2–P1 1.883 → 3.105", "N2–Ga6 2.613 → 1.899", "Ga3–P1 2.553 → 2.237", "Ga5–Li1 2.653 → 2.882", "Ga4–Li1 2.589 → 2.735", "Ga7–N2 1.996 → 1.897"], "columns": "atom | place at x = 0, in Å from the defect's middle | move to x = 1, in Å | moments at x = 0 and 1, in μB | Bader charges likewise", "nearest_atoms": ["P1 | 0.68 -0.72 -0.52 | 0.52 0.10 0.06 | 0.00 0.49 | -0.29 -0.86", "Li1 | -0.68 0.72 0.52 | -0.01 -0.26 -0.19 | 0.00 0.03 | 0.85 0.85", "N1 | -0.22 0.21 2.27 | 0.01 -0.03 -0.08 | 0.00 0.07 | -1.74 -1.71", "N2 | -1.20 -0.80 -0.58 | -0.70 0.03 0.02 | 0.00 0.07 | -1.69 -1.71", "N3 | -0.23 2.20 -0.57 | 0.02 -0.07 0.02 | 0.00 0.07 | -1.73 -1.71", "Ga1 | 1.33 -2.77 0.20 | 0.00 0.02 0.02 | 0.00 0.03 | 1.50 1.51", "Ga2 | 1.33 -0.73 -2.69 | 0.01 0.03 -0.01 | 0.00 0.03 | 1.51 1.52", "Ga3 | 2.91 0.30 0.20 | 0.20 0.02 0.03 | 0.00 0.03 | 1.55 1.51", "Ga4 | -1.78 3.03 0.10 | -0.01 -0.07 0.00 | 0.00 0.01 | 1.67 1.67", "Ga5 | -0.19 2.04 2.77 | -0.01 -0.03 -0.06 | 0.00 0.01 | 1.68 1.68", "Ga6 | -3.45 0.28 0.17 | 0.05 -0.12 -0.07 | 0.00 0.01 | 1.61 1.67", "Ga7 | -1.69 -0.71 -2.51 | -0.12 -0.01 0.06 | 0.00 0.00 | 1.68 1.69"]}, "curves_in_HSE06": {"columns": "x | Q in u½Å | the cell's energy in eV above its own minimum, of Li_Ga–P_N(0) | of Li_Ga–P_N(-1). Brackets mark a point that the curve leaves out, as one charge's electrons are changing their state there or before it, and a dash one that wasn't obtained.", "points": ["-0.39 | -2.06 | 2.695 | –", "-0.32 | -1.69 | 1.458 | (4.007)", "-0.23 | -1.24 | 0.605 | (3.116)", "-0.21 | -1.13 | 0.473 | (2.963)", "0.00 | 0.00 | 0.000 | 2.038", "0.17 | 0.88 | 0.109 | 1.567", "0.33 | 1.77 | 0.289 | 1.117", "0.50 | 2.65 | 0.424 | 0.707", "0.67 | 3.54 | 0.484 | 0.364", "0.83 | 4.42 | 0.505 | 0.109", "1.00 | 5.31 | 0.583 | 0.000", "1.20 | 6.36 | 0.953 | 0.236", "1.31 | 6.94 | 1.393 | 0.636", "1.43 | 7.60 | 2.227 | 1.444", "1.55 | 8.22 | 3.443 | 2.651"]}, "host_crystal": {"primitive_cell_Å": ["3.1839 0.0000 0.0000", "-1.5920 2.7574 0.0000", "0.0000 0.0000 5.1846"], "supercell_matrix": [[3, -1, 1], [-2, -3, 2], [1, -2, -2]], "nearest_image_Å": 12.6, "means_over_directions_in_r²SCAN": {"optical_permittivity": 5.43, "static_permittivity": 9.95, "mean_longitudinal_optical_phonon_meV": 91}, "masses_of_one_band_and_valley_in_HSE06": {"electron": {"density_of_states": 0.2, "harmonic_mean": 0.2}, "hole": {"density_of_states": 1.4, "harmonic_mean": 0.51}}}, "notes_on_the_results": {"notes_with_values_in_HSE06_unless_they_name_another_method": ["Li_Ga–P_N(0) is never the lowest charge (a negative U), by at least 0.12 eV: +2 and -1 are equal at 1.34 eV from the valence band's edge.", "At the other charge's structure Li_Ga–P_N(0) has a lower electronic state than the one whose values are given: by 0.06 eV in HISS (net spin 0 μB).", "In HSE06, DD-r²SCAN and HISS the level stops moving along the line before it reaches the valence band. An excited state, which an extended curve may follow, or other motions could still take it there, so this doesn't show that holes are captured slowly.", "In HSE06, DD-r²SCAN, HISS and r²SCAN an atom moves by over 0.6 Å, so one straight vibration describes the change only roughly."]}, "run_times": ["HSE06 relaxation and search for lower electronic states in our DFT code, 3 runs (156 atoms): 24 to 44 s each on one H100.", "HSE06 in our DFT code: both charges' relaxations, the points of both curves, and the searches for lower electronic states (156 atoms): 227 s on one H100.", "HSE06 relaxation of the perfect supercell, and band edges in the primitive cell, in our DFT code (156 atoms): 19 s on one H200.", "HSE06 electron–phonon couplings with the band edges in our DFT code (156 atoms): 129 s on one H100.", "DD-r²SCAN in our DFT code: both charges' relaxations, the points of both curves, and the searches for lower electronic states (156 atoms): 281 s on one H100.", "DD-r²SCAN relaxation of the perfect supercell, and band edges in the primitive cell, in our DFT code (156 atoms): 17 s on one H200.", "HISS in our DFT code: both charges' relaxations, the points of both curves, and the searches for lower electronic states (156 atoms): 340 s on one H100.", "HISS relaxation of the perfect supercell, and band edges in the primitive cell, in our DFT code (156 atoms): 28 s on one H200.", "r²SCAN in our DFT code: both charges' relaxations, the points of both curves, and the searches for lower electronic states (156 atoms): 952 s on 32 vCPUs (AMD EPYC 9755).", "r²SCAN relaxation of the perfect supercell, and band edges in the primitive cell, in our DFT code (156 atoms): 12 s on one H200."]}